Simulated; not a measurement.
{"formula": "CeHf7O16", "space_group": "P1", "property": "relaxed structure and formation energy", "method": {"name": "r²SCAN", "program": "dft", "known_error": "On oxides and halides in our tests, it missed measured formation enthalpies by 0.07 eV per atom and volumes by 1% on average."}, "notes": ["A learned potential took the relaxation's first steps, and DFT finished it. No distortion of lower symmetry was looked for, except any that an order of spins or orbitals brings, so the crystal may be unstable against one.", "The values with spin–orbit coupling rest on a further run, with no atom moved. All the others leave it out.", "The hull is built from a list of measured and predicted phases of these elements, in the same method. Most of those were relaxed by a learned potential and then loosely by DFT, which in a few left the potential's cell as it was.", "In our tests the cohesive energies of 22 transition metals missed by 0.4 eV per atom on average, and a compound carries its elements' errors in proportion.", "A label such as Hf1 counts that element's sites, in the structure's order.", "The formation energy is relative to fcc Ce, hcp Hf and O₂ molecules.", "Our list of phases has no other structure of this formula, so none was compared.", "The gap in r²SCAN is typically 20 to 30% too narrow, by our tests.", "With spin–orbit coupling a gap in r²SCAN is usually too narrow, so it needn't be nearer the real one than the gap without."], "caution": "Some of these results are doubtful; see the notes after them.", "structure": {"cell": {"a": 7.175, "b": 7.263, "c": 7.323, "alpha": 60.39, "beta": 60.82, "gamma": 89.68}, "sites": [["Ce", "1a", 0.0023, 0.0022, -0.0019], ["Hf", "1a", 0.0262, 0.5426, 0.9484], ["Hf", "1a", 0.0468, 0.026, 0.4463], ["Hf", "1a", 0.4942, 0.0048, 0.5104], ["Hf", "1a", 0.5095, 0.4938, 0.0093], ["Hf", "1a", 0.522, 0.0413, 0.9453], ["Hf", "1a", 0.5367, 0.5188, 0.4494], ["Hf", "1a", 0.9918, 0.5157, 0.5098], ["O", "1a", 0.0025, 0.3403, 0.8346], ["O", "1a", 0.1247, 0.8931, 0.7357], ["O", "1a", 0.1734, 0.8742, 0.2228], ["O", "1a", 0.1776, 0.3576, 0.1166], ["O", "1a", 0.3072, 0.4824, 0.3537], ["O", "1a", 0.3712, 0.6757, 0.6178], ["O", "1a", 0.4018, 0.1703, 0.697], ["O", "1a", 0.4065, 0.116, 0.2439], ["O", "1a", 0.4896, 0.8112, 0.8515], ["O", "1a", 0.6162, 0.3974, 0.7494], ["O", "1a", 0.6561, 0.8439, 0.1289], ["O", "1a", 0.6726, 0.3887, 0.2016], ["O", "1a", 0.8153, 0.0088, 0.3499], ["O", "1a", 0.8731, 0.1701, 0.6353], ["O", "1a", 0.8761, 0.6771, 0.7083], ["O", "1a", 0.8963, 0.6036, 0.2544]], "relaxed_in": "r²SCAN", "before_relaxation": {"source": "an ordered model of a disordered alloy, made by putting other elements into a structure from the Materials Project or the Crystallography Open Database and relaxing it with the learned potential PET-OMat", "space_group": "P1", "cell": {"a": 7.203, "b": 7.29, "c": 7.358, "alpha": 60.33, "beta": 60.74, "gamma": 89.56}, "sites": [["Ce", "1a", 0, 0, 0], ["Hf", "1a", 0.0264, 0.5423, 0.9471], ["Hf", "1a", 0.0468, 0.026, 0.4452], ["Hf", "1a", 0.493, 0.0031, 0.5121], ["Hf", "1a", 0.5084, 0.4928, 0.0099], ["Hf", "1a", 0.522, 0.0413, 0.9439], ["Hf", "1a", 0.5363, 0.5186, 0.4479], ["Hf", "1a", 0.9907, 0.5146, 0.5105], ["O", "1a", 0.008, 0.3419, 0.8309], ["O", "1a", 0.1245, 0.8917, 0.7357], ["O", "1a", 0.173, 0.8749, 0.2225], ["O", "1a", 0.1772, 0.3595, 0.1181], ["O", "1a", 0.3081, 0.4851, 0.3514], ["O", "1a", 0.3741, 0.6751, 0.6189], ["O", "1a", 0.4014, 0.1695, 0.697], ["O", "1a", 0.4058, 0.1162, 0.2445], ["O", "1a", 0.4925, 0.8118, 0.8502], ["O", "1a", 0.6166, 0.3959, 0.7501], ["O", "1a", 0.6543, 0.8451, 0.1306], ["O", "1a", 0.6726, 0.3908, 0.1997], ["O", "1a", 0.8161, 0.0136, 0.3481], ["O", "1a", 0.8739, 0.1694, 0.636], ["O", "1a", 0.8767, 0.6766, 0.7069], ["O", "1a", 0.8951, 0.6036, 0.255]]}}, "values": {"formation_energy_eV_per_atom": -3.747, "energy_above_hull_meV_per_atom": 44, "cohesive_energy_eV_per_atom": 7.66, "band_gap_eV": 2.15, "density_g_per_cm3": 9.92, "volume_Å3_per_atom": 11.47, "magnetic_order": "none", "formation_energy_with_spin_orbit_eV_per_atom": -3.743, "band_gap_with_spin_orbit_eV": 2.04, "dimensions_of_bonding": 3, "is_polar": true, "nearest_neighbours_Å": {"Hf–O": 2.0, "Ce–O": 2.13}, "neighbours": {"Ce": "8 O (7 at 2.13 to 2.40 and 1 at 2.93 Å) [3 more O at 3.51 to 3.61 Å]", "Hf1, Hf2, Hf3, Hf4, Hf5, Hf6 and Hf7": "7 O at 2.00 to 2.35 Å", "O1, O11 and O13": "2 Hf at 2.00 to 2.12 Å and 1 Ce at 2.13 to 2.28 Å", "O2, O3 and O16": "3 Hf at 2.11 to 2.25 Å and 1 Ce at 2.22 to 2.40 Å", "O4, O5, O6 and O9": "3 Hf at 2.04 to 2.19 Å", "O7": "3 Hf (1 at 2.10, 1 at 2.12 and 1 at 2.18 Å) and 1 Ce at 2.40 Å", "O8, O10, O12 and O15": "4 Hf at 2.11 to 2.35 Å", "O14": "3 Hf (1 at 2.07, 1 at 2.17 and 1 at 2.20 Å) and 1 Ce at 2.93 Å"}, "shortest_distances_of_other_pairs_Å": {"Hf–Hf": 3.41, "Ce–Hf": 3.51}, "lowest_mixture_of_other_formulas": [{"formula": "HfO2", "space_group": "P2_1/c", "share_of_atoms": 0.875, "formation_energy_eV_per_atom": -3.802, "structure_is_from": "the Materials Project"}, {"formula": "CeO2", "space_group": "Fm-3m", "share_of_atoms": 0.125, "formation_energy_eV_per_atom": -3.718, "structure_is_from": "the Materials Project"}], "energy_above_that_mixture_meV_per_atom": 44}, "notes_on_the_results": {"notes": ["Through its 8 O, Ce shares edges with 9 Hf, and corners with 3 Hf. Through its 7 O, each Hf shares edges with 0 to 2 Ce and 5 to 6 Hf, and corners with 0 to 1 Ce and 5 to 6 Hf.", "No moments survive from a start with parallel spins.", "Whether the band gap is direct is left open, since the calculated cell is nearly 2 copies of a smaller one, whose bands it folds together.", "Its band edges weren't searched for again with spin–orbit coupling, so its gap with that may be too wide."]}, "run_times": {"relaxation_and_ground_state": ["The learned potential PET-MAD, first guess at the structure, which DFT may not use (24 atoms): 12 s on 4 vCPUs (Intel Xeon).", "r²SCAN single point, 3 runs (24 atoms): from 33 s (3×3×3 k-mesh) to 2.1 min (150 k-points) on 4 vCPUs (AMD EPYC), summing to 4.2 min.", "r²SCAN relaxation (24 atoms, 36 k-points, 6 steps): 2.7 min on 4 vCPUs (AMD EPYC 9R45).", "r²SCAN single point with band energies, 2 runs (24 atoms, 36 k-points): 21 s (bands at 14 k-points) and 44 s (bands at 113 k-points) on 16 vCPUs (AMD EPYC).", "r²SCAN+SOC single point with band energies (24 atoms, 3×3×3 k-mesh, bands at 14 k-points): 2.2 min on 16 vCPUs (AMD EPYC).", "Together these used 81 vCPU-minutes."]}}